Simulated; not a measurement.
{"material": "AlN with Mg on 8.33% of the cation sites and Si on 8.33% of the cation sites, stress-free", "series": ["AlN with 4 Mg on cation sites and 4 X on cation sites, in a cell of 48 formula units, stress-free: the element X changes", "AlN with n Mg on cation sites and n Si on cation sites, in a cell of 48 formula units, stress-free: the number n changes", "Wurtzites with 4 Mg on cation sites and 4 Si on cation sites, in a cell of 48 formula units, stress-free: the host changes", "AlN with 4 X on cation sites and 4 Si on cation sites, in a cell of 48 formula units, stress-free: the element X changes"], "method": "Plane-wave PAW DFT in our DFT code, with static nuclei, in a neutral periodic cell of 48 formula units, Al40Mg4Si4N48. Structures were searched with the learned potential PET-MAD, which also proposed the steps, and relaxed on r²SCAN+rVV10's forces at the k-point (¼, ¼, ¼). Values in r²SCAN, PBEsol and LDA are each relaxed again in that functional, on its own lattice, and HSE06's are single points on the r²SCAN+rVV10 structures. Energies, gaps and charges are taken on four k-points that include Γ, after a search for lower electronic states, which also tries spin in the main method, and in the others if the gap is narrow. A gap is between the last filled and the first empty level there, a defect's included. The smooth cutoff is centred at 570 eV, or 510 eV in HSE06. The cell's size and c/a are free, and it keeps its hexagonal shape. The cations are in one fixed quasi-random arrangement. Coordinations are Hoppe's effective ones, with their weighted bond lengths. The dopants' and vacancies' sites aren't searched again in the reversed state, so it can differ in energy. Uniform reversal is a climbing elastic band on which the columns of atoms along c are held in step. The atoms are otherwise free. A barrier is its top over the starting state. That top wasn't tested for a second unstable direction, so a lower way may lie beside it. The polarisation is half the charge that a reversal moves along c, by Berry phases. Those phases, and the images' and the reversed state's energies, are at (¼, ¼, ¼). The steepest slope is the field along c at which the band's own path would run downhill throughout. Nothing is relaxed in a field, so it only estimates the intrinsic coercive field. Real films switch by nuclei and moving walls, at lower fields. The free path holds no atoms, and its barrier depends on the cell's size. It was searched with PET-MAD, on which its way between the saddles rests. The other methods have only the saddle that is highest in the main one.", "known_errors": ["The checks against measurements give mean differences, for r²SCAN+rVV10 unless another method is named. Our marks were set beforehand. A value's is in brackets, and changes between compositions or stresses have to be within 50% of their size, with 80% going the right way.", "The polarisation, against the remanent one of AlScN, AlBN, AlYN, AlGdN, GaScN and ZnMgO films: 7% off on 15 values (mark 10%); the changes are 37% off; 6 of 6 go the right way. This met our marks.", "The steepest slope of a uniform reversal's energy against its polarisation, in stress-free cells, against alloy films' coercive fields: 4.0 times as large on 9 values (mark 50%). This missed our marks. In clamped AlScN it's 6 times. Films switch by nuclei and moving walls.", "That slope's relative changes, against those of coercive fields: the changes are 39% off; 12 of 14 go the right way. This met our marks.", "Barriers have no measured values. Other dopants weren't checked, nor the effects of vacancies.", "VASP's r²SCAN+rVV10 differs by 1% on 6 barriers (of 228 meV per formula unit on average).", "In undoped crystals, on 24 barriers (of 409 meV per formula unit on average), the differences from the RPA are 3% for r²SCAN+rVV10, 4% for r²SCAN, 8% for PBEsol, 4% for LDA and 2% for HSE06.", "The free path is searched twice, the second time harder, and the lower sound one is kept. ", "Our DFT code warns that the Berry phases' mesh is coarse, but 2×2×4 k-points changed 7 polarisations by 0.2% at most.", "Another quasi-random arrangement of the dopants changed 12 uniform barriers by 4% on average, and 19 meV per formula unit at most."], "starting_state": {"r²SCAN+rVV10": {"a_A": 3.109, "c_A": 4.983, "c_over_a": 1.603, "mean_u": 0.3817, "least_and_most_buckling_of_a_column_A": [0.49, 0.67], "volume_per_cation_site_A3": 20.86, "by_element": {"Al": {"coordination": 3.9, "bond_A": 1.885, "bader_charge_e": 2.5}, "Mg": {"coordination": 4.0, "bond_A": 2.024, "bader_charge_e": 1.69}, "Si": {"coordination": 3.9, "bond_A": 1.78, "bader_charge_e": 3.14}, "N": {"coordination": 3.8, "bond_A": 1.88, "bader_charge_e": -2.49}}}, "gap_eV": {"r²SCAN+rVV10": 4.18, "HSE06": 4.96}}, "uniform_reversal": {"by the layered hexagonal structure": {"motion": "Each buckled layer flattens, and buckles the other way.", "barrier_meV_per_formula_unit": {"r²SCAN+rVV10": 220.4, "r²SCAN": 229.3, "PBEsol": 187.3, "LDA": 185.3, "HSE06": 217.8}, "polarisation_uC_per_cm2": {"r²SCAN+rVV10": 135.2, "r²SCAN": 135.0, "PBEsol": 134.0, "LDA": 136.2}, "steepest_slope_as_a_field_there_and_back_MV_per_cm": {"r²SCAN+rVV10": [31.3, 31.4], "r²SCAN": [32.2, 32.6], "PBEsol": [27.2, 27.4], "LDA": [27.6, 27.7]}, "reversed_state's_energy_meV_per_formula_unit": {"r²SCAN+rVV10": 2.1, "r²SCAN": 2.1, "PBEsol": 2.0, "LDA": 2.0}, "r²SCAN+rVV10": {"anions'_mean_travel_against_the_cations_A": 1.18, "effective_charge_of_an_anion_over_that_travel_e": -2.98, "images": {"charge_switched_uC_per_cm2": [0.0, 8.3, 20.2, 38.0, 63.7, 97.3, 138.0, 173.9, 207.4, 232.7, 250.5, 262.1, 270.4], "energy_meV_per_formula_unit": [0.0, 18.4, 65.7, 133.0, 195.7, 220.1, 212.0, 220.6, 196.2, 134.2, 66.9, 20.5, 2.1], "largest_force_left_eV_per_A": 0.07}}, "top": {"r²SCAN+rVV10": {"a_A": 3.267, "c_A": 4.26, "c_over_a": 1.304, "mean_u": 0.5321, "least_and_most_buckling_of_a_column_A": [-0.15, -0.11], "volume_per_cation_site_A3": 19.68, "by_element": {"Al": {"coordination": 4.3, "bond_A": 1.923, "bader_charge_e": 2.52}, "Mg": {"coordination": 4.5, "bond_A": 2.039, "bader_charge_e": 1.7}, "Si": {"coordination": 4.3, "bond_A": 1.829, "bader_charge_e": 3.15}, "N": {"coordination": 4.2, "bond_A": 1.919, "bader_charge_e": -2.51}}}, "gap_eV": {"r²SCAN+rVV10": 3.59, "HSE06": 4.33}}}}, "lowest_free_path_found": {"search": "PET-MAD relaxed 10 paths, towards 1 reversed state. The one that was kept, by its r²SCAN+rVV10 top, began as the route by the layered hexagonal structure, taken by single columns. It has 19 high summits in PET-MAD, of which r²SCAN+rVV10 refined 1.", "barrier_meV_per_formula_unit": {"r²SCAN+rVV10": 86.3, "r²SCAN": 82.8, "PBEsol": 84.3, "LDA": 87.4, "HSE06": 83.2}, "r²SCAN+rVV10": {"barrier_eV_per_cell": 4.14, "barrier_over_the_lowest_uniform_one": 0.39, "columns_at_the_top": {"under a fifth of the way": 10, "on their way": 1, "over four fifths of the way": 13}}, "top": {"r²SCAN+rVV10": {"a_A": 3.118, "c_A": 5.051, "c_over_a": 1.62, "mean_u": 0.516, "least_and_most_buckling_of_a_column_A": [-0.67, 0.7], "volume_per_cation_site_A3": 21.26, "by_element": {"Al": {"coordination": 3.9, "bond_A": 1.882, "bader_charge_e": 2.5}, "Mg": {"coordination": 3.9, "bond_A": 2.014, "bader_charge_e": 1.69}, "Si": {"coordination": 4.0, "bond_A": 1.777, "bader_charge_e": 3.15}, "N": {"coordination": 3.8, "bond_A": 1.877, "bader_charge_e": -2.49}}}, "gap_eV": {"r²SCAN+rVV10": 3.8, "HSE06": 4.55}}}, "changes": {"from": "AlN, stress-free", "the barrier to uniform reversal by the layered hexagonal structure, in meV per formula unit": {"r²SCAN+rVV10": -5.8, "r²SCAN": -5.5, "PBEsol": -7.2, "LDA": -8.8, "HSE06": -5.8, "methods_agree_on_the_sign": "yes"}, "the barrier on the lowest free path found, in meV per formula unit": {"r²SCAN+rVV10": -8.7, "r²SCAN": -8.6, "PBEsol": -8.2, "LDA": -8.6, "HSE06": -8.8, "methods_agree_on_the_sign": "yes"}, "the polarisation that reverses by the layered hexagonal structure, in μC/cm²": {"r²SCAN+rVV10": 0.2, "r²SCAN": 0.3, "PBEsol": 0.2, "LDA": 0.2, "methods_agree_on_the_sign": "too close to tell"}}, "r²SCAN+rVV10_structure_at_the_top_by_the_layered_hexagonal_structure": {"cell_A": [[9.8, 0.0, 0.0], [0.0, 11.316, 0.0], [0.0, 0.0, 8.519]], "fractional_positions": {"Al": "0.0022 0.9993 0.9650; 0.1671 0.2486 0.9644; 0.9996 0.1688 0.2137; 0.1669 0.4172 0.2114; 0.9976 0.9993 0.4596; 0.1676 0.2512 0.4594; 0.9996 0.1668 0.7105; 0.1634 0.4130 0.7128; 0.0015 0.5013 0.9593; 0.1645 0.7521 0.9580; 0.9999 0.6642 0.2172; 0.1689 0.9173 0.2194; 0.9996 0.4997 0.4653; 0.1670 0.7478 0.4681; 0.9990 0.6673 0.7075; 0.1644 0.9186 0.7044; 0.3328 0.9972 0.9662; 0.4985 0.2513 0.9566; 0.3346 0.1667 0.2159; 0.4973 0.4183 0.2142; 0.4982 0.2518 0.4674; 0.3325 0.1639 0.7083; 0.3326 0.4989 0.9418; 0.5015 0.7491 0.9552; 0.4999 0.9171 0.2171; 0.5016 0.7458 0.4714; 0.5025 0.9177 0.7068; 0.8330 0.2512 0.9599; 0.6636 0.1702 0.2102; 0.6687 0.9997 0.4627; 0.8320 0.2506 0.4653; 0.6661 0.1650 0.7140; 0.8354 0.4169 0.7114; 0.6659 0.5004 0.9537; 0.8359 0.7488 0.9618; 0.8309 0.9186 0.2057; 0.6669 0.5001 0.4718; 0.8336 0.7528 0.4638; 0.6721 0.6684 0.7074; 0.8339 0.9183 0.7178", "Mg": "0.3341 0.9999 0.4614; 0.5019 0.4148 0.7125; 0.3321 0.6709 0.7179; 0.6640 0.0006 0.9635", "Si": "0.3343 0.6614 0.2099; 0.3326 0.5020 0.4790; 0.8343 0.4180 0.2119; 0.6681 0.6631 0.2164", "N": "0.9977 0.0013 0.2279; 0.1659 0.2529 0.2272; 0.9990 0.1688 0.4743; 0.1722 0.4224 0.4740; 0.0003 0.0032 0.7287; 0.1637 0.2496 0.7291; 0.9981 0.1683 0.9820; 0.1674 0.4187 0.9793; 0.9914 0.4941 0.2305; 0.1781 0.7411 0.2309; 0.9987 0.6648 0.4703; 0.1562 0.9101 0.4718; 0.9994 0.4999 0.7256; 0.1553 0.7547 0.7277; 0.0008 0.6645 0.9864; 0.1648 0.9147 0.9859; 0.3335 0.0010 0.2218; 0.4990 0.2542 0.2325; 0.3314 0.1768 0.4778; 0.4928 0.4260 0.4674; 0.3325 0.9970 0.7344; 0.4997 0.2411 0.7255; 0.3329 0.1680 0.9801; 0.4981 0.4218 0.9856; 0.3297 0.5071 0.2425; 0.5009 0.7312 0.2327; 0.3337 0.6588 0.4689; 0.5092 0.9074 0.4705; 0.3227 0.4960 0.7142; 0.5129 0.7512 0.7263; 0.3333 0.6627 0.9901; 0.4913 0.9069 0.9876; 0.6683 0.0029 0.2339; 0.8330 0.2633 0.2297; 0.6676 0.1699 0.4758; 0.8334 0.4173 0.4718; 0.6679 0.0005 0.7191; 0.8344 0.2530 0.7269; 0.6671 0.1794 0.9808; 0.8342 0.4198 0.9871; 0.6780 0.5025 0.2318; 0.8236 0.7451 0.2295; 0.6698 0.6646 0.4660; 0.8351 0.9154 0.4793; 0.6784 0.5059 0.7260; 0.8346 0.7484 0.7271; 0.6679 0.6645 0.9934; 0.8431 0.9101 0.9773"}}, "run_times": ["one route's r²SCAN+rVV10 relaxations and elastic bands in our DFT code, with starts and steps from PET-MAD (96 atoms): 511 s on 8 vCPUs (AMD EPYC).", "a search for paths with PET-MAD, and its r²SCAN+rVV10 saddles in our DFT code, 2 runs (96 atoms): 3,107 to 11,235 s each on 8 vCPUs (Intel Xeon).", "r²SCAN+rVV10 single points in our DFT code, with a search for lower electronic states and Bader charges (96 atoms): 1,383 s on 8 vCPUs (Intel Xeon).", "the phases, bands and saddle relaxed again in r²SCAN, in our DFT code, with steps from PET-MAD (96 atoms): 586 s on 8 vCPUs (Intel Xeon).", "r²SCAN single points in our DFT code, with a search for lower electronic states (96 atoms): 123 s on 8 vCPUs (Intel Xeon).", "the phases, bands and saddle relaxed again in PBEsol, in our DFT code, with steps from PET-MAD (96 atoms): 338 s on 8 vCPUs (Intel Xeon).", "PBEsol single points in our DFT code, with a search for lower electronic states (96 atoms): 74 s on 8 vCPUs (Intel Xeon).", "the phases, bands and saddle relaxed again in LDA, in our DFT code, with steps from PET-MAD (96 atoms): 378 s on 8 vCPUs (Intel Xeon).", "LDA single points in our DFT code, with a search for lower electronic states (96 atoms): 75 s on 8 vCPUs (Intel Xeon).", "HSE06 single points in our DFT code, with a search for lower electronic states (96 atoms): 558 s on 16 vCPUs (AMD EPYC).", "r²SCAN+rVV10 single points in our DFT code, with a search for lower electronic states and Berry phases (96 atoms): 297 s on 8 vCPUs (Intel Xeon).", "r²SCAN single points in our DFT code, with a search for lower electronic states and Berry phases (96 atoms): 270 s on 8 vCPUs (Intel Xeon).", "PBEsol single points in our DFT code, with a search for lower electronic states and Berry phases (96 atoms): 124 s on 8 vCPUs (Intel Xeon).", "LDA single points in our DFT code, with a search for lower electronic states and Berry phases (96 atoms): 68 s on 8 vCPUs (AMD EPYC)."]}